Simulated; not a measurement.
{"material": "amorphous SiO₂/largely crystalline HfO₂ with an oxide layer of 75% Mo and 25% La", "family": "dipole layers between amorphous silica and largely crystalline hafnia", "design": {"dopant": "Mo", "codopant": "La", "share": 25}, "added_cations_1e14_per_cm2": {"La": 1.81, "Mo": 5.44}, "method": "Learned potentials made this structure. NEP89 quenched the two films, and PET-MAD relaxed them, and then, with every mass set to 25 u, melted the middle of the stack at 5000 K, held it at 3200 K for 4.5 ps, cooled it to 1400 K in 9 ps and then to 100 K, and relaxed it. r²SCAN at 500 eV (PAW, Γ point, dipole correction) then relaxed it for up to 12 steps, towards 0.12 eV/Å. Atoms tagged 0 stayed where the potentials put them, and those tagged 2 moved as one body. The undoped stacks' and crystalline oxides' values were calculated beforehand in the DFT code, with the same PAW files. A threshold shift is the vacuum step of a blank, which is the same stack with a layer of HfO₂, less this stack's.", "check_against_measurements": "This method missed its check: for six elements, differences between mean shifts were 0.32 V off, where 0.25 was allowed and predicting no change gives 0.44. That supports a large change's direction, and not its size. The other quantities are unchecked. No measured shift was compared for Mo.", "limits": "There is no silicon channel, gate metal or fixed charge, and the layer was put at the interface by hand. The potentials have no explicit long-range electrostatics. PET-MAD's energies favour large dipoles more than r²SCAN's do, so it probably exaggerates differences between layers. The slab's free faces can set its gap. The melt's height is fixed by an assumed volume for each oxide, which the added thickness mostly repeats.", "note": "This is one small glass. Its step scatters from glass to glass by 0.6 to 1.2 V, depending on the layer, so only the mean of many is a prediction. A state's shares are as the DFT code divides it among the atoms, and another division would give other shares.", "zero_of_the_shifts": "The blank only adds HfO₂ to HfO₂, which should shift nothing, yet its vacuum step lies 0.26 ± 0.05 V from that of the stack with no layer, for an unknown cause. So the zero of these shifts is unsure by about that much, and those from the blank were mostly more negative than the measured ones.", "threshold_shift_of_all_cells_V": {"mean": -0.326, "standard_error": 0.084, "cells": 125, "mean_from_the_stack_with_no_layer": -0.053}, "r2SCAN": {"vacuum_step_hafnia_less_silica_eV": -1.415, "slab_gap_eV": 2.674, "highest_filled_state_shares": {"O": 0.95, "Si": 0.0, "Hf": 0.05, "Mo": 0.0, "La": 0.0}, "lowest_empty_state_shares": {"O": 0.37, "Si": 0.0, "Hf": 0.03, "Mo": 0.58, "La": 0.01}, "threshold_shift_V": -0.11, "largest_force_left_eV_per_angstrom": 0.082, "dopants": {"La": {"effective_coordination_number": 7.17, "oxygen_bond_angstrom": 2.519, "share_of_its_oxygens_on_Si": 0.23, "share_of_its_oxygens_on_Hf": 0.38}, "Mo": {"effective_coordination_number": 4.13, "oxygen_bond_angstrom": 1.798, "share_of_its_oxygens_on_Si": 0.15, "share_of_its_oxygens_on_Hf": 0.59}}, "Si_O_Si_bridges": 45, "oxygens_on_one_Si": 6, "O_O_bonds": 0}, "structure_from_the_learned_potentials": {"cell_angstrom": [10.5, 10.5, 30.0], "elements": "O Si Si O O O Si O O O O Si O Si Si O Si Si O O O Si Si O O O O O O O O O Si O O O Si Si O O O Si O O O O Si O Si O Si O O O O Si O O Si Si O O Si Si O O Si O Si O O O Hf O O Hf O O Hf O O O Hf Hf Hf O O Hf O O Hf O O Hf O O O Hf O O O O O O Hf Hf O O O O O O O O O O O Hf Hf O O O O O O Hf Hf O O Hf O O Hf Hf Hf O O O O Hf O Hf Hf Hf Mo O O Mo Mo O Mo O Mo La O O O O O O O La O O O O O O O O Mo O O", "tags": "11011110011110101111101110110111100101000000001100000110011111001001000012212211222112212211122211111112211121121222122111212212221122222111122111111111111111111111111111111", "positions_angstrom": [[1.509, 2.464, 9.323], [1.748, 7.951, 9.197], [0.545, 3.571, 8.681], [5.788, 3.68, 11.921], [0.128, 4.647, 9.837], [9.157, 3.982, 15.829], [4.762, 2.527, 11.453], [4.433, 6.752, 5.094], [5.133, 9.379, 5.59], [9.694, 1.298, 10.329], [4.859, 5.5, 9.331], [10.151, 6.136, 10.309], [9.956, 2.33, 13.673], [8.955, 9.348, 6.731], [8.202, 9.547, 11.983], [5.259, 4.156, 5.15], [8.658, 6.512, 12.741], [9.524, 1.83, 11.948], [2.235, 2.381, 14.267], [5.135, 2.011, 9.948], [9.987, 6.089, 11.913], [8.358, 6.497, 7.984], [3.588, 9.862, 10.931], [7.132, 4.182, 9.778], [3.244, 3.151, 11.305], [4.256, 7.725, 7.532], [8.768, 6.453, 9.533], [5.21, 8.615, 14.612], [6.817, 6.023, 7.908], [4.78, 1.482, 12.681], [6.639, 9.766, 12.385], [8.967, 0.379, 12.588], [5.739, 0.652, 9.274], [9.848, 2.943, 7.707], [9.446, 10.3, 7.945], [5.004, 10.003, 10.148], [4.066, 5.213, 5.528], [2.073, 2.158, 10.79], [5.896, 3.523, 7.56], [5.955, 1.586, 5.635], [10.474, 4.151, 5.417], [6.244, 3.152, 6.014], [1.408, 8.662, 7.768], [2.59, 8.597, 5.527], [10.284, 9.016, 5.805], [8.441, 7.936, 7.304], [7.255, 4.127, 11.394], [8.401, 3.027, 11.786], [6.064, 0.06, 6.248], [7.864, 3.404, 5.828], [1.165, 8.214, 6.235], [2.559, 4.74, 5.08], [1.379, 4.453, 7.584], [7.338, 0.854, 9.29], [2.626, 0.672, 10.874], [1.242, 4.994, 6.032], [0.971, 6.608, 6.063], [2.463, 6.52, 9.009], [0.975, 2.957, 13.543], [8.831, 0.24, 9.424], [8.577, 9.448, 10.405], [7.507, 5.592, 12.052], [9.262, 3.897, 6.492], [3.867, 6.323, 8.321], [2.704, 8.8, 10.137], [5.434, 0.229, 7.748], [4.122, 8.143, 5.933], [0.45, 7.504, 10.009], [6.134, 4.733, 8.622], [9.126, 5.378, 7.134], [7.634, 10.082, 6.091], [3.843, 5.244, 7.127], [3.641, 1.906, 19.502], [5.497, 7.55, 23.103], [5.496, 10.273, 22.909], [0.178, 2.058, 19.427], [8.996, 7.55, 23.101], [7.248, 5.064, 24.864], [0.156, 7.288, 19.66], [7.142, 10.414, 20.417], [8.999, 10.273, 22.91], [0.246, 2.623, 24.914], [8.996, 3.771, 24.491], [8.978, 4.586, 20.841], [7.322, 6.868, 19.104], [3.746, 5.064, 24.864], [8.994, 2.299, 23.101], [3.295, 8.89, 15.706], [3.746, 7.872, 24.916], [7.246, 2.622, 24.92], [9.158, 9.885, 20.799], [0.377, 8.596, 18.098], [7.259, 1.066, 17.833], [8.998, 9.02, 24.493], [0.247, 7.872, 24.916], [0.247, 10.315, 24.867], [0.298, 8.79, 21.093], [2.004, 4.732, 20.835], [7.287, 6.062, 21.176], [0.074, 1.596, 17.262], [9.387, 9.979, 16.143], [7.343, 3.437, 21.206], [0.199, 0.904, 21.236], [0.245, 5.065, 24.864], [1.997, 3.77, 24.491], [5.636, 4.397, 20.918], [2.517, 8.423, 20.015], [3.777, 4.902, 14.291], [7.246, 10.313, 24.867], [9.687, 0.215, 19.055], [6.831, 3.255, 16.55], [8.998, 5.024, 22.907], [8.964, 3.113, 19.14], [1.997, 10.273, 22.909], [5.497, 5.024, 22.908], [5.497, 2.299, 23.104], [5.608, 7.748, 19.644], [5.497, 3.771, 24.491], [7.246, 6.435, 23.391], [3.752, 6.045, 21.075], [1.743, 4.899, 16.287], [0.335, 6.089, 21.308], [1.997, 2.298, 23.102], [4.723, 0.145, 18.656], [3.747, 2.623, 24.917], [3.746, 1.184, 23.392], [7.08, 3.151, 18.473], [7.247, 7.872, 24.918], [1.996, 5.024, 22.908], [1.997, 9.02, 24.492], [0.267, 3.537, 20.947], [1.883, 0.736, 19.151], [0.246, 6.434, 23.39], [5.497, 9.02, 24.493], [0.245, 1.184, 23.391], [1.996, 7.55, 23.1], [3.746, 10.314, 24.868], [5.56, 2.517, 19.542], [3.532, 0.859, 21.2], [1.937, 10.083, 20.834], [6.368, 4.97, 19.086], [7.246, 1.184, 23.393], [3.746, 6.435, 23.39], [3.798, 7.218, 19.203], [7.824, 5.117, 15.582], [3.721, 8.19, 17.396], [8.538, 8.121, 12.641], [0.196, 10.225, 17.252], [2.654, 4.476, 17.651], [7.444, 6.153, 17.001], [5.32, 10.126, 13.694], [8.72, 6.22, 14.333], [6.454, 10.254, 18.748], [4.488, 2.637, 14.904], [1.676, 10.013, 16.251], [2.325, 7.394, 14.741], [1.004, 4.59, 13.569], [6.539, 4.602, 14.544], [1.894, 3.33, 19.067], [6.451, 0.788, 14.56], [1.83, 5.883, 19.081], [8.495, 1.688, 15.552], [8.724, 8.172, 19.863], [7.007, 8.848, 17.887], [4.03, 5.562, 17.83], [3.933, 9.48, 12.457], [2.759, 6.335, 12.201], [3.6, 2.952, 17.284], [3.691, 3.526, 20.822], [0.806, 2.403, 11.868], [2.413, 5.838, 13.766], [9.235, 5.833, 19.235], [3.99, 0.228, 14.966]]}, "structure_after_r2SCAN": {"cell_angstrom": [10.5, 10.5, 30.0], "elements": "O Si Si O O O Si O O O O Si O Si Si O Si Si O O O Si Si O O O O O O O O O Si O O O Si Si O O O Si O O O O Si O Si O Si O O O O Si O O Si Si O O Si Si O O Si O Si O O O Hf O O Hf O O Hf O O O Hf Hf Hf O O Hf O O Hf O O Hf O O O Hf O O O O O O Hf Hf O O O O O O O O O O O Hf Hf O O O O O O Hf Hf O O Hf O O Hf Hf Hf O O O O Hf O Hf Hf Hf Mo O O Mo Mo O Mo O Mo La O O O O O O O La O O O O O O O O Mo O O", "tags": "11011110011110101111101110110111100101000000001100000110011111001001000012212211222112212211122211111112211121121222122111212212221122222111122111111111111111111111111111111", "positions_angstrom": [[1.488, 2.433, 9.296], [1.73, 7.904, 9.172], [0.545, 3.571, 8.681], [5.75, 3.613, 11.858], [0.128, 4.625, 9.849], [9.005, 3.651, 15.775], [4.729, 2.444, 11.433], [4.433, 6.752, 5.094], [5.133, 9.379, 5.59], [9.671, 1.169, 10.346], [4.863, 5.506, 9.33], [10.142, 6.109, 10.316], [9.917, 2.141, 13.617], [8.955, 9.348, 6.731], [8.102, 9.404, 11.96], [5.259, 4.156, 5.15], [8.639, 6.411, 12.743], [9.449, 1.706, 11.934], [2.191, 2.129, 14.189], [5.093, 1.968, 9.912], [9.988, 6.038, 11.924], [8.358, 6.497, 7.984], [3.575, 9.8, 10.871], [7.136, 4.147, 9.752], [3.203, 3.058, 11.302], [4.256, 7.725, 7.532], [8.768, 6.437, 9.534], [5.112, 8.288, 14.524], [6.817, 6.023, 7.908], [4.774, 1.352, 12.612], [6.528, 9.496, 12.338], [8.789, 0.28, 12.57], [5.725, 0.617, 9.274], [9.848, 2.943, 7.707], [9.446, 10.3, 7.945], [5.007, 9.954, 10.134], [4.066, 5.213, 5.528], [2.043, 2.076, 10.752], [5.896, 3.523, 7.56], [5.955, 1.586, 5.635], [10.474, 4.151, 5.417], [6.244, 3.152, 6.014], [1.408, 8.662, 7.768], [2.59, 8.597, 5.527], [10.284, 9.016, 5.805], [8.441, 7.936, 7.304], [7.226, 4.048, 11.367], [8.364, 2.938, 11.759], [6.064, 0.06, 6.248], [7.864, 3.404, 5.828], [1.165, 8.214, 6.235], [2.559, 4.74, 5.08], [1.379, 4.453, 7.584], [7.323, 0.799, 9.318], [2.602, 0.592, 10.789], [1.242, 4.994, 6.032], [0.971, 6.608, 6.063], [2.432, 6.476, 8.952], [0.949, 2.739, 13.475], [8.798, 0.148, 9.43], [8.517, 9.337, 10.385], [7.5, 5.512, 12.018], [9.262, 3.897, 6.492], [3.867, 6.323, 8.321], [2.727, 8.721, 10.082], [5.434, 0.229, 7.748], [4.122, 8.143, 5.933], [0.449, 7.472, 10.019], [6.134, 4.733, 8.622], [9.126, 5.378, 7.134], [7.634, 10.082, 6.091], [3.843, 5.244, 7.127], [3.314, 1.238, 19.258], [5.183, 6.816, 22.856], [5.182, 9.539, 22.663], [-0.136, 1.404, 19.187], [8.682, 6.815, 22.855], [6.934, 4.33, 24.617], [-0.15, 6.651, 19.419], [6.851, 9.884, 20.22], [8.685, 9.539, 22.663], [-0.068, 1.889, 24.667], [8.682, 3.037, 24.244], [8.678, 3.933, 20.589], [6.975, 6.268, 18.954], [3.432, 4.33, 24.618], [8.681, 1.565, 22.855], [3.182, 8.521, 15.578], [3.432, 7.138, 24.67], [6.932, 1.888, 24.673], [8.842, 9.248, 20.55], [0.015, 7.954, 17.815], [6.983, 0.54, 17.581], [8.684, 8.286, 24.246], [-0.067, 7.138, 24.669], [-0.067, 9.58, 24.62], [-0.032, 8.129, 20.85], [1.678, 4.039, 20.595], [6.989, 5.406, 20.962], [-0.201, 1.004, 17.053], [9.166, 9.454, 15.831], [7.018, 2.793, 20.861], [-0.103, 0.214, 20.99], [-0.068, 4.33, 24.618], [1.683, 3.036, 24.244], [5.26, 3.726, 20.66], [2.116, 7.691, 19.728], [3.739, 4.636, 14.13], [6.932, 9.579, 24.62], [9.369, -0.43, 18.792], [6.619, 2.797, 16.355], [8.684, 4.29, 22.66], [8.684, 2.494, 18.874], [1.683, 9.538, 22.663], [5.183, 4.29, 22.662], [5.183, 1.565, 22.857], [5.253, 7.104, 19.479], [5.183, 3.036, 24.244], [6.932, 5.701, 23.144], [3.454, 5.326, 20.808], [1.404, 4.205, 16.075], [0.029, 5.41, 21.056], [1.683, 1.564, 22.855], [4.414, -0.434, 18.376], [3.433, 1.889, 24.67], [3.432, 0.45, 23.146], [6.779, 2.588, 18.27], [6.933, 7.138, 24.672], [1.682, 4.29, 22.661], [1.683, 8.286, 24.245], [-0.054, 2.855, 20.726], [1.563, 0.048, 18.909], [-0.068, 5.7, 23.143], [5.184, 8.286, 24.246], [-0.069, 0.45, 23.145], [1.682, 6.816, 22.853], [3.432, 9.58, 24.621], [5.219, 1.907, 19.273], [3.228, 0.135, 20.94], [1.626, 9.385, 20.578], [5.996, 4.384, 18.853], [6.932, 0.45, 23.146], [3.432, 5.701, 23.144], [3.492, 6.559, 18.93], [7.74, 4.814, 15.437], [3.5, 7.652, 17.208], [8.539, 8.022, 12.668], [-0.081, 9.6, 17.014], [2.326, 3.839, 17.439], [7.167, 5.737, 16.861], [5.195, 9.834, 13.66], [8.669, 6.023, 14.323], [6.166, 9.769, 18.535], [4.478, 2.361, 14.839], [1.449, 9.462, 16.076], [2.251, 7.099, 14.503], [0.978, 4.372, 13.407], [6.542, 4.24, 14.347], [1.582, 2.656, 18.855], [6.335, 0.484, 14.517], [1.501, 5.186, 18.834], [8.402, 1.301, 15.394], [8.412, 7.541, 19.638], [6.663, 8.326, 17.742], [3.689, 4.966, 17.532], [3.837, 9.34, 12.391], [2.802, 6.046, 11.951], [3.308, 2.33, 17.114], [3.351, 2.806, 20.635], [0.773, 2.245, 11.821], [2.415, 5.57, 13.514], [8.914, 5.197, 19.011], [3.856, -0.09, 14.891]]}, "run_times": ["melt and quench of 2 cells with the learned potential PET-MAD, 64 runs (173 atoms): 2,351 to 5,609 s each on 4 vCPUs (AMD EPYC, Intel Xeon).", "r²SCAN relaxation, 127 runs (173 atoms): 161 to 933 s each on 16 vCPUs (AMD EPYC, Intel Xeon).", "HSE06 single point, 4 runs (173 atoms): 524 to 1,061 s each on 16 vCPUs (AMD EPYC, Intel Xeon)."]}